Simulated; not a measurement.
{"formula": "YAu6Ga2", "space_group": "C2/m", "property": "Mössbauer parameters", "of": {"nucleus": "197Au"}, "method": {"name": "r²SCAN", "program": "dft", "known_error": "Those of linear gold(I) were 11 to 38% too small, and those of square-planar gold(III) up to 1.9 mm/s off, most of all where the measured one is near zero."}, "notes": ["Spin–orbit coupling is left out, which can move the gradients at and beside Au. In our tests it moved some heavy elements' by next to nothing, and Bi's in Bi₂Se₃ by over half.", "Where the asymmetry is near 1, the signs and Vzz's axis say little.", "The line was fitted to shifts from −1.47 to +2.45 mm/s, so one outside that range may be further off."], "values": {"sites": {"Au1": {"isomer_shift_mm_per_s": null, "quadrupole_splitting_mm_per_s": 1.55, "Vzz_1e21_V_per_m2": 12.8, "asymmetry": 0.95, "Vzz_axis": "along b (towards a neighbouring Au)"}, "Au2": {"isomer_shift_mm_per_s": null, "quadrupole_splitting_mm_per_s": 2.34, "Vzz_1e21_V_per_m2": 21.3, "asymmetry": 0.48, "Vzz_axis": "at 53° to its shortest bond (to Ga)"}}}, "structure": {"cell": {"a": 10.017, "b": 6.341, "c": 5.469, "beta": 96.22}, "sites": [["Y", "2a", 0, 0, 0], ["Au", "4h", 0, 0.2294, 0.5], ["Au", "8j", 0.2296, 0.2693, 0.2484], ["Ga", "4i", 0.4077, 0, 0.1388]], "relaxed_in": "r²SCAN", "starting_structure": "a calculated one from the Alexandria database"}, "ground_state": {"method": "r²SCAN", "program": "dft", "energy_above_hull_meV_per_atom": 84, "magnetic_order": "none"}, "notes_on_the_results": {"notes": ["The parameters are for atoms at rest. Velocities are for the γ ray of 77.3 keV. The splitting has the sign of eQVzz, for the ground level's tabulated quadrupole moment Q of +547 mb (Stone, IAEA, INDC(NDS)-0833, 2021). A site's number counts its element's sites in the structure's order.", "At Au1 the isomer shift comes out as +3.01 mm/s.", "At Au2 the isomer shift comes out as +2.50 mm/s.", "By Löwdin's projections in the DFT code, Au1's d orbitals hold 9.67 electrons, and dxy + dx²−y² − (dxz + dyz)/2 − dz² is −0.02, with z along the axis of Vzz; Au2's d orbitals hold 9.67 electrons, and dxy + dx²−y² − (dxz + dyz)/2 − dz² is −0.03, with z along the axis of Vzz. These counts move charge from anions to cations, so they compare only between sites with like neighbours, and to about 0.03 electron. A positive imbalance makes Vzz more positive, but uneven p orbitals, which aren't counted, often outweigh it.", "The isomer shift is against a source in Pt, from the density at the nucleus by a straight line that is fitted to the measured shifts of 12 sites. It misses those by nearly a fifth of their range, so the shift isn't given as a value."]}, "run_times": {"this_property": ["r²SCAN single point with electric field gradients (9 atoms, 2,376 k-points): 61 s on 16 vCPUs (Intel Xeon).", "r²SCAN single point with electric field gradients on a coarser k-mesh as a check (9 atoms, 1,152 k-points): 79 s on 4 vCPUs (Intel Xeon).", "r²SCAN single point (9 atoms, 576 k-points): 19 s on 16 vCPUs (AMD EPYC).", "Together these used 27 vCPU-minutes."]}}